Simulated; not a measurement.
{"formula": "C9H12BrN3O4S", "space_group": "P-1", "property": "orbital make-up of the electronic states", "method": {"name": "r²SCAN+rVV10, with Löwdin's projections of the states", "program": "our DFT code", "known_error": "In our tests on 61 crystals, our DFT code and VASP agreed within 0.05 eV on a centre and 1 point on a share nine times in ten, but another choice of orbitals often changes a share by 10 to 60% of itself, and typically moves a centre by 0.1 eV, or by 0.3 for an early metal's d and 0.7 for a metal's p."}, "notes": ["Our DFT code projects the states on free atoms' orbitals, made orthogonal by Löwdin's method, and our own script averages over energy, so counts and shares are approximate.", "A shell's centre is the mean energy of the middle 80% of its filled states, over all its element's atoms, and its marks are the means around their 10% and 90% points. Its count includes its share of the bonds, so a formally empty shell has one too.", "Energies are from the valence-band top, and states are counted down to −12 eV. A shell may have gaps between its marks, so its centre is a mean and needn't be a level. Weight in a distant band can pull a mark far out, and the centre too.", "The shares of the highest filled and the lowest empty state are means over any states that are degenerate with them. Those within 0.3 eV can differ, since a flatter band nearby can outweigh that state.", "The rest of the states lies in shells that aren't named, such as most elements' outer s, or in no orbital, as between the atoms.", "These states are calculated without spin–orbit coupling, which would split Br 4p.", "The remaining notes are on the crystal's structure and ground state.", "In a crystal of molecules, the gap in r²SCAN+rVV10 was typically 35 to 45% narrower than by G₀W₀ in our tests."], "caution": "Some of these results are doubtful; see the notes after them.", "structure": {"cell": {"a": 6.293, "b": 9.404, "c": 10.718, "alpha": 91.22, "beta": 102.76, "gamma": 107.41}, "sites": [["C", "2i", 0.0429, 0.1571, 0.4104], ["C", "2i", 0.1039, 0.6565, 0.6308], ["C", "2i", 0.1614, 0.9625, 0.9052], ["C", "2i", 0.1769, 0.7316, 0.5312], ["C", "2i", 0.2304, 0.3367, 0.8343], ["C", "2i", 0.2634, 0.7365, 0.964], ["C", "2i", 0.3303, 0.693, 0.4667], ["C", "2i", 0.4295, 0.7558, 0.3736], ["C", "2i", 0.4225, 0.316, 0.6755], ["H", "2i", 0.0177, 1.0044, 0.8701], ["H", "2i", 0.0691, 0.3289, 0.7667], ["H", "2i", 0.1403, 0.082, 0.4013], ["H", "2i", 0.1395, 0.5614, 0.6744], ["H", "2i", 0.1921, 0.622, 0.9855], ["H", "2i", 0.1969, 0.2814, 0.9193], ["H", "2i", 0.2554, 1.0193, 1.0001], ["H", "2i", 0.2752, 0.9859, 0.8392], ["H", "2i", 0.3333, 0.4538, 0.8602], ["H", "2i", 0.3673, 0.7409, 0.8935], ["H", "2i", 0.3704, 0.8021, 0.0528], ["H", "2i", 0.3766, 0.5951, 0.499], ["O", "2i", 0.1744, 0.4505, 0.1741], ["O", "2i", 0.3118, 0.2281, 0.2137], ["O", "2i", 0.3568, 0.2585, 0.7791], ["O", "2i", 0.3683, 0.4202, 0.6284], ["N", "2i", 0.0385, 0.2732, 0.3328], ["N", "2i", 0.0782, 0.8017, 0.919], ["N", "2i", 0.0817, 0.8465, 0.5072], ["S", "2i", 0.1341, 0.2965, 0.1956], ["Br", "2i", 0.3875, 0.9306, 0.3012]], "relaxed_in": "r²SCAN+rVV10", "starting_structure": "a measured one from the Crystallography Open Database"}, "values": {"filled_shells": {"C 2p": {"electrons_per_atom": 2.7, "centre_eV": -5.61, "lower_mark_eV": -9.4, "upper_mark_eV": -1.7}, "H 1s": {"electrons_per_atom": 0.7, "centre_eV": -5.94, "lower_mark_eV": -9.7, "upper_mark_eV": -3.2}, "O 2p": {"electrons_per_atom": 4.6, "centre_eV": -4.44, "lower_mark_eV": -7.9, "upper_mark_eV": -1.9}, "N 2p": {"electrons_per_atom": 3.4, "centre_eV": -4.82, "lower_mark_eV": -10.3, "upper_mark_eV": -1.4}, "S 3p": {"electrons_per_atom": 1.4, "centre_eV": -8.29, "lower_mark_eV": -11.8, "upper_mark_eV": -4.7}, "Br 4p": {"electrons_per_atom": 5.0, "centre_eV": -2.55, "lower_mark_eV": -6.0, "upper_mark_eV": -0.8}}, "shares_within_0.3_eV_of_the_valence_band_top_percent": {"C 2p": 72, "Br 4p": 16, "O 2p": 6, "N 2p": 5, "the rest": 1}, "shares_within_0.3_eV_of_the_conduction_band_bottom_percent": {"C 2p": 73, "O 2p": 14, "N 2p": 6, "Br 4p": 2, "H 1s": 1, "S 3p": 1, "the rest": 4}, "shares_of_the_highest_filled_state_percent": {"C 2p": 73, "Br 4p": 15, "N 2p": 6, "O 2p": 5, "the rest": 1}, "shares_of_the_lowest_empty_state_percent": {"C 2p": 73, "O 2p": 13, "N 2p": 7, "Br 4p": 2, "S 3p": 1, "the rest": 4}}, "ground_state": {"method": "r²SCAN+rVV10", "program": "our DFT code", "energy_above_hull_meV_per_atom": 321, "magnetic_order": "none"}, "notes_on_the_results": {"notes": ["What a shell has below the lowest energy that is counted, as in the 2s bands of N, O and F, is left out, so its count can be short. That limit may run through a band here, so the marks and centres of N 2p and S 3p may depend on it.", "The remaining notes are on the crystal's structure and ground state.", "Its volume ends 7% smaller than in the measured structure from which it began. The calculation leaves out thermal and zero-point expansion."]}, "run_times": {"this_property": ["Our DFT code, r²SCAN+rVV10 single point with density of states (60 atoms, 45 k-points, 420-point k-mesh for the density of states): 2.9 min on 16 vCPUs (AMD EPYC)."]}}